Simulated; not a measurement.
{"formula": "TiCu4Au", "space_group": "F-43m", "property": "orbital make-up of the electronic states", "method": {"name": "r²SCAN, with Löwdin's projections of the states", "program": "our DFT code", "known_error": "In our tests on 61 crystals, our DFT code and VASP agreed within 0.05 eV on a centre and 1 point on a share nine times in ten, but another choice of orbitals often changes a share by 10 to 60% of itself, and typically moves a centre by 0.1 eV, or by 0.3 for an early metal's d and 0.7 for a metal's p."}, "notes": ["Our DFT code projects the states on free atoms' orbitals, made orthogonal by Löwdin's method, and our own script averages over energy, so counts and shares are approximate.", "A shell's centre is the mean energy of the middle 80% of its filled states, over all its element's atoms, and its marks are the means around their 10% and 90% points. Its count includes its share of the bonds, so a formally empty shell has one too.", "Energies are from the Fermi level, and states are counted down to −12 eV, or −17 for Ti 3d. A shell may have gaps between its marks, so its centre is a mean and needn't be a level. Weight in a distant band can pull a mark far out, and the centre too.", "Densities of states are of both spins, and are converged to about 5%, except beside narrow peaks and in dips. Those at the Fermi level are averaged over about 0.1 eV, so beside a steep edge they take in its tail.", "These states are calculated without spin–orbit coupling, which would split Au 5d."], "caution": "Some of these results are doubtful; see the notes after them.", "structure": {"cell": {"a": 6.793}, "sites": [["Ti", "4a", 0, 0, 0], ["Cu", "16e", 0.6251, 0.6251, 0.6251], ["Au", "4c", 0.25, 0.25, 0.25]], "relaxed_in": "r²SCAN", "starting_structure": "a calculated one from the Alexandria database"}, "values": {"filled_shells": {"Ti 3d": {"electrons_per_atom": 2.9, "centre_eV": -2.11, "lower_mark_eV": -5.5, "upper_mark_eV": -0.2}, "Cu 3d": {"electrons_per_atom": 9.7, "centre_eV": -3.22, "lower_mark_eV": -4.8, "upper_mark_eV": -2.0}, "Au 5d": {"electrons_per_atom": 9.6, "centre_eV": -5.19, "lower_mark_eV": -6.2, "upper_mark_eV": -2.8}}, "states_at_the_fermi_level_per_eV_per_atom": 0.78, "mean_states_per_eV_per_atom_in_ranges_from_the_fermi_level": {"−1.5 to 0 eV": 0.44, "−0.3 to 0 eV": 0.54, "0 to 0.3 eV": 0.55, "0 to 1.5 eV": 0.77}, "shares_at_the_fermi_level_percent": {"Ti 3d": 42, "Cu 3d": 15, "Au 5d": 3, "the rest": 40}, "states_at_the_fermi_level_per_eV_per_atom_of_its_element": {"Ti 3d": 1.98, "Cu 3d": 0.17, "Au 5d": 0.13}}, "ground_state": {"method": "r²SCAN", "program": "our DFT code", "energy_above_hull_meV_per_atom": 5, "magnetic_order": "none"}, "notes_on_the_results": {"notes": ["Within 1.5 eV of the Fermi level the density of states, per eV and atom and averaged over about 0.1 eV, is highest (2.12) at +0.80 eV. It stays above half of that from +0.68 to +0.93 eV. Within 1.5 eV of the Fermi level it is lowest (0.066) at +0.35 eV.", "The rest of the states lies in shells that aren't named, such as most elements' outer s, or in no orbital, as between the atoms. At the Fermi level it is so large that the named shells are a poor description. Most metals' empty p shells aren't projected on, so their neighbours' counts and shares take in part of that weight."]}, "run_times": {"this_property": ["Our DFT code, r²SCAN single point with density of states (6 atoms, 9×9×9 k-mesh, 17×17×17 k-mesh for the density of states): 35 s on 4 vCPUs (AMD EPYC)."]}}